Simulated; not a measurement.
{"formula": "Ti3GeO8", "space_group": "C222", "property": "dielectric response", "method": {"name": "r²SCAN perturbation theory, at 0 K", "program": "dft", "known_error": "In our tests against measurements, in r²SCAN, electronic permittivities over 5, in transition metals' compounds, were typically 16% too high (12 crystals), and static ones from 20 to 40 were 16% off (20, mostly measured at room temperature)."}, "notes": ["The indices and the reflectance, at normal incidence, hold well below the gap and above the vibrations, and the polarisability is by Clausius and Mossotti's relation. A single permittivity is a mean over directions, and the single index and the reflectance follow from the mean electronic permittivity. The principal indices are listed lowest first, and the birefringence is their spread.", "Tensors have x along a and y in the plane of a and b, and a Born tensor is that of the atom at its site's listed position, with a row for each direction of the field. An element's sites are numbered in the structure's order.", "The listed frequencies are harmonic, at Γ and transverse, with each degenerate set given once. Stability away from Γ wasn't calculated.", "The static permittivity is for a cell that keeps its shape, so it leaves out any part from a piezoelectric strain.", "The remaining notes are on the crystal's structure and ground state.", "The gap in r²SCAN is typically 20 to 30% too narrow, by our tests."], "caution": "Some of these results are doubtful; see the notes after them.", "structure": {"cell": {"a": 5.296, "b": 9.565, "c": 5.297}, "sites": [["Ti", "2a", 0, 0, 0], ["Ti", "4k", 0.25, 0.25, 0.7498], ["Ge", "2c", 0.5, 0, 0.5], ["O", "4g", 0, 0.2047, 0], ["O", "4h", 0, 0.301, 0.5], ["O", "8l", 0.2472, 0.4593, 0.7456]], "relaxed_in": "r²SCAN", "starting_structure": "a calculated one from the Alexandria database"}, "values": {"static_permittivity": 27.7, "electronic_permittivity": 5.42, "ionic_permittivity": 22.3, "refractive_index": 2.33, "principal_refractive_indices": [2.315, 2.335, 2.336], "birefringence": 0.021, "reflectance_below_the_gap": 0.159, "electronic_polarisability_Å3_per_formula_unit": 19.1, "static_permittivity_tensor": [[33.9, 0, 0], [0, 20.6, 0], [0, 0, 28.8]], "electronic_permittivity_tensor": [[5.46, 0, 0], [0, 5.36, 0], [0, 0, 5.45]], "born_charges_e": [{"site": "Ti1", "mean": 5.53, "tensor": [[5.51, 0, 0], [0, 5.65, 0], [0, 0, 5.43]]}, {"site": "Ti2", "mean": 5.86, "tensor": [[6.12, 0.53, 0], [0.5, 5.33, 0], [0, 0, 6.12]]}, {"site": "Ge", "mean": 4.77, "tensor": [[4.88, 0, 0], [0, 4.49, 0], [0, 0, 4.95]]}, {"site": "O1", "mean": -2.93, "tensor": [[-3.02, 0, 2.01], [0, -2.83, 0], [1.93, 0, -2.93]]}, {"site": "O2", "mean": -2.78, "tensor": [[-3.14, 0, -1.96], [0, -1.97, 0], [-2.03, 0, -3.22]]}, {"site": "O3", "mean": -2.65, "tensor": [[-2.58, -0.37, -1.39], [-0.2, -2.8, -0.19], [-1.38, -0.27, -2.58]]}], "infrared_active_frequencies_cm-1": [126, 126, 170, 176, 189, 210, 220, 222, 289, 299, 337, 345, 349, 370, 389, 397, 447, 453, 505, 506, 521, 527, 611, 645, 703, 711, 827], "permittivity_that_each_adds": [0.02, 0.04, 0.49, 0.11, 2.27, 0.38, 0.03, 0.31, 5.33, 4.25, 0.02, 0.01, 1.77, 0.03, 2.8, 0.01, 0.97, 1.17, 1.29, 0.0, 0.95, 0.09, 0.0, 0.0, 0.0, 0.0, 0.0], "other_optical_frequencies_cm-1": [381, 392, 466, 517, 565, 816], "highest_polar_longitudinal_frequency_cm-1": 851}, "ground_state": {"method": "r²SCAN", "program": "dft", "energy_above_hull_meV_per_atom": 30, "magnetic_order": "none"}, "notes_on_the_results": {"notes": ["The k-mesh may be coarse for the vibrations. It wasn't refined further, since a small error in their forces would change the static permittivity by under 4%.", "Of the 22.3 that the ions add to the mean permittivity, 5.33 comes from the vibration at 289 cm⁻¹ (kinetic energy 69% O and 26% Ti), 4.25 from that at 299 cm⁻¹ (65% O, 20% Ti and 15% Ge) and 2.80 from that at 389 cm⁻¹ (68% O and 29% Ti). The lowest vibration that adds 0.1 or more is at 170 cm⁻¹ (88% Ti), and adds 0.49. The polar vibrations' mean frequency, weighted by what each adds and taken over inverse squares, is 291 cm⁻¹.", "The lowest optical vibration's kinetic energy is 92% O, and the highest one's 99% O."]}, "run_times": {"this_property": ["r²SCAN DFPT Γ-point phonons, permittivity and Born charges with their ground state (12 atoms, 5×5×5 k-mesh, further k-points of its own for the field's response): 3.0 min on 4 vCPUs (Intel Xeon Platinum 8488C)."]}}